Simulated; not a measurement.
{"formula": "K2Se2", "space_group": "P-62m", "property": "Seebeck coefficient against doping and temperature", "of": {"carriers": "holes"}, "method": {"name": "Boltzmann equation at a constant relaxation time, on HSE06's bands with spin–orbit coupling, as our own script fitted them to its levels and r²SCAN's", "program": "The DFT code and BoltzTraP2 26.3.1", "known_error": "In our tests on 16 doped crystals with gaps under 1 eV in r²SCAN, it missed 66 measured coefficients by 20 μV/K in the median, and nine in ten by under 70."}, "notes": ["BoltzTraP2 interpolated the bands from 185 k-points that symmetry leaves distinct, and misses further points near the edges by about 1 meV.", "Each mass is that of one parabolic band with as many holes and the same conductivity or Seebeck coefficient.", "While one sign of carrier conducts, the coefficient depends on how the relaxation time changes with energy, and not on its length. The second set of values has scattering in proportion to the density of states, which in doped crystals missed measurements by more, nearly always falling short, and sometimes had the wrong sign.", "Doping only moves the Fermi level in the static crystal's bands, which is crude at 10²¹ per cm³. Phonon drag and polarons are left out, and whether the crystal can be so doped or so heated isn't calculated."], "caution": "Some of these results are doubtful; see the notes after them.", "structure": {"cell": {"a": 8.842, "c": 5.995}, "sites": [["K", "3f", 0.3146, 0, 0], ["K", "3g", 0.6489, 0, 0.5], ["Se", "2e", 0, 0, 0.2994], ["Se", "4h", "1/3", "2/3", 0.2019]], "relaxed_in": "r²SCAN+rVV10", "starting_structure": "a calculated one from the Materials Project"}, "values": {"net_doping_per_cm3": [1e+18, 1e+19, 1e+20, 1e+21], "seebeck_coefficient_microvolt_per_K": {"300 K": [556, 359, 174, 56], "600 K": [658, 460, 268, 117], "900 K": [726, 530, 335, 164]}, "seebeck_coefficient_with_scattering_by_density_of_states_microvolt_per_K": {"300 K": [497, 301, 123, 8], "600 K": [587, 390, 197, 39], "900 K": [642, 447, 251, 78]}, "seebeck_coefficient_by_axis_microvolt_per_K": {"a": {"300 K": [550, 352, 167, 29], "600 K": [634, 436, 241, 70], "900 K": [684, 486, 289, 108]}, "c": {"300 K": [560, 363, 179, 67], "600 K": [671, 474, 282, 134], "900 K": [744, 548, 353, 182]}}, "conductivity_over_relaxation_time_1e18_per_ohm_m_s": {"300 K": [0.019, 0.19, 1.8, 14], "600 K": [0.016, 0.16, 1.6, 13], "900 K": [0.014, 0.14, 1.3, 11]}, "conductivity_over_relaxation_time_by_axis_1e18_per_ohm_m_s": {"a": {"300 K": [0.011, 0.11, 1.0, 6.4], "600 K": [0.0085, 0.085, 0.81, 5.2], "900 K": [0.006, 0.06, 0.58, 4.0]}, "c": {"300 K": [0.035, 0.35, 3.4, 30], "600 K": [0.032, 0.32, 3.1, 28], "900 K": [0.029, 0.29, 2.8, 26]}}, "undoped_seebeck_coefficient_microvolt_per_K": {"900 K": -710}, "undoped_seebeck_coefficient_with_scattering_by_density_of_states_microvolt_per_K": {"900 K": -809}, "undoped_seebeck_coefficient_by_axis_microvolt_per_K": {"a": {"900 K": 189}, "c": {"900 K": -794}}, "undoped_conductivity_over_relaxation_time_1e18_per_ohm_m_s": {"900 K": 0.001}, "undoped_conductivity_over_relaxation_time_by_axis_1e18_per_ohm_m_s": {"a": {"900 K": 0.00013}, "c": {"900 K": 0.0028}}, "undoped_carriers_of_each_sign_per_cm3": {"900 K": 1.2e+16}, "fermi_level_below_the_valence_band_top_eV": {"300 K": [-0.1, -0.04, 0.03, 0.18], "600 K": [-0.27, -0.15, -0.02, 0.16], "900 K": [-0.46, -0.28, -0.1, 0.12]}, "conductivity_mass_in_electron_masses": {"300 K": [1.5, 1.5, 1.5, 2.0], "600 K": [1.7, 1.7, 1.8, 2.2], "900 K": [2.1, 2.1, 2.1, 2.5]}, "seebeck_mass_in_electron_masses": {"300 K": [1.6, 1.6, 1.7, 1.9], "600 K": [1.8, 1.8, 1.8, 2.2], "900 K": [2.0, 2.0, 2.1, 2.3]}, "highest_power_factor_over_relaxation_time_1e10_W_per_m_K2_s": {"300 K": 5.8, "600 K": 18, "900 K": 31}, "doping_at_that_power_factor_per_cm3": {"300 K": 2e+20, "600 K": 1e+21, "900 K": 1e+21}, "seebeck_coefficient_at_that_power_factor_microvolt_per_K": {"300 K": 131, "600 K": 117, "900 K": 164}, "gap_of_these_bands_eV": 1.54}, "ground_state": {"method": "r²SCAN+rVV10", "program": "dft", "energy_above_hull_meV_per_atom": 0, "magnetic_order": "none"}, "notes_on_the_results": {"notes": ["The bands are r²SCAN's, corrected by a fit to HSE06's own levels at 34 k-points. Near the edges the fit misses a point that is left out of it by about 1 meV, on average.", "The bands have a gap of 1.54 eV, against a gap of 0.92 eV in r²SCAN with spin–orbit coupling.", "Within 0.3 eV of their top, the valence bands have maxima at Γ (one valley), at M (3 valleys, in one spin–orbit branch, 0.21 eV lower), at Γ (one valley, 0.27 eV lower) and at K (2 valleys, 0.28 eV lower). Valleys with a barrier of under 15 meV between them count as one. Where the coupling parts the spins, a valley that is named for a point may lie beside it.", "The undoped values hang on the gap, and the coefficient above all on the assumption that electrons and holes have the same relaxation time. At 900 K they hold only for a perfect crystal, since a real one's defects can outnumber so few carriers. At 300 and 600 K the gap is too wide for the sums to give them.", "The values without an axis are for grains of all orientations side by side. It can conduct under 5% as well in the plane of a and b as it does at best, so the coefficient there is of little use.", "The highest power factor is sought among the dopings of 10¹⁷ to 10²¹ per cm³ that give the coefficient the carriers' own sign, and leave the Fermi level within 0.5 eV of the gap. At 600 and 900 K it is still rising at one of those limits.", "The remaining notes are on the crystal's structure and ground state.", "At its size, the gap in r²SCAN+rVV10 is typically 20 to 40% too narrow, by our tests, and can be under half the real one."]}, "run_times": {"this_property": ["r²SCAN single point, 2 runs (12 atoms): 17 s (36 k-points) and 29 s (175 k-points) on 4 vCPUs (AMD EPYC).", "r²SCAN single point with band energies (12 atoms, 36 k-points, bands at 45 k-points): 12 s on 16 vCPUs (AMD EPYC).", "r²SCAN single point with band energies, 2 runs (12 atoms, 36 k-points): 18 s (bands at 6 k-points) and 22 s (bands at 12 k-points) on 4 vCPUs (AMD EPYC).", "r²SCAN+SOC single point with band energies, 5 runs (12 atoms, 36 k-points): from 16 s (bands at 4 k-points) to 71 s (bands at 97 k-points) on 16 vCPUs (AMD EPYC), summing to 3.2 min.", "Gaussian-process model of a hybrid's correction to the bands, 3 runs: 2 s each on 4 vCPUs (Intel Xeon), summing to 6 s.", "HSE06+SOC single point with band energies, 3 runs (12 atoms, 12 k-points, light settings): from 2.4 min (bands at 9 k-points) to 3.6 min (bands at 12 k-points) on 32 vCPUs (AMD EPYC), summing to 8.8 min.", "BoltzTraP2, band interpolation and Boltzmann transport (12 atoms, 18 bands, 185 irreducible k-points): 4 s on 4 vCPUs (Intel Xeon).", "BoltzTraP2, band interpolation and search for valleys (12 atoms, 18 bands, 185 irreducible k-points): 3 s on 4 vCPUs (Intel Xeon).", "Together these used 5.7 vCPU-hours."]}}